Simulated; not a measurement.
{"formula": "Cs2V2O5", "space_group": "C2/m", "property": "relaxed structure and formation energy", "method": {"name": "r²SCAN+U (U = 1 eV on V)", "program": "dft", "known_error": "On oxides and halides with a U in our tests, it missed measured formation enthalpies by 0.03 eV per atom and volumes by 1% on average. Its competing phases and elements may have used any of our builds. Put on one zero, their energies agreed within 0.13 meV per atom in nine of ten, but about one magnetic run in fifty ended in another state."}, "notes": ["A learned potential took the relaxation's first steps, and DFT finished it. No distortion of lower symmetry was looked for, except any that an order of spins or orbitals brings, so the crystal may be unstable against one.", "The hull is built from a list of measured and predicted phases of these elements, in the same method. Most of those were relaxed by a learned potential and then loosely by DFT, which in a few left the potential's cell as it was.", "The energies of the metals with a U, and of O₂, F₂ and Cl₂, each have a shift that is fitted to measured formation enthalpies.", "A label such as O1 counts that element's sites, in the structure's order.", "The formation energy is relative to bcc Cs, V's fitted energy and O₂'s fitted energy.", "Our list of phases has no other structure of this formula, so none was compared.", "Its gap is called direct or indirect in the zone of the magnetic cell, which is twice as large as the crystal's primitive cell and folds its bands.", "In our tests on six oxides and oxyhalides of Ti or V with one d electron, the gap in r²SCAN with a U was 0.1 to 0.7 eV too narrow in three, but about 0.8 too wide in the three whose measured gaps are only 0.1 to 0.2 eV.", "r²SCAN+U can choose the wrong magnetic order, or give one to a crystal that really has none.", "A U can give moments to a compound with one d electron that really has none, as it does the metal SrVO₃, and VO₂, whose ions really pair."], "caution": "Some of these results are doubtful; see the notes after them.", "values": {"formation_energy_eV_per_atom": -2.382, "energy_above_hull_meV_per_atom": 44, "band_gap_eV": 1.66, "gap_is_direct": false, "least_direct_gap_eV": 1.75, "density_g_per_cm3": 4.72, "volume_Å3_per_atom": 17.5, "magnetic_order": "antiferromagnetic", "kind_of_order_is_decided_in_this_method": true, "net_moment_μB_per_formula_unit": 0.0, "dimensions_of_bonding": 3, "is_polar": false, "nearest_neighbours_Å": {"V–O": 1.66, "Cs–O": 3.03}, "neighbours": {"Cs": "8 O at 3.03 to 3.25 Å [1 more O at 3.44 Å]", "V": "5 O (1 at 1.66 and 4 at 1.88 to 2.00 Å)", "O1": "2 V at 1.88 Å (180° apart) and 4 Cs at 3.19 Å", "O2": "1 V at 1.66 Å and 5 Cs (1 at 3.09, 2 at 3.12 and 2 at 3.25 Å)", "O3": "3 V (1 at 1.92 and 2 at 2.00 Å) and 1 Cs at 3.03 Å"}, "shortest_distances_of_other_pairs_Å": {"V–V": 3.04, "Cs–V": 3.56, "Cs–Cs": 3.66}, "lowest_mixture_of_other_formulas": [{"formula": "Cs4V2O7", "space_group": "C2/m", "share_of_atoms": 0.722, "formation_energy_eV_per_atom": -2.391, "structure_is_by_analogy": true}, {"formula": "V2O3", "space_group": "C2/c", "share_of_atoms": 0.278, "formation_energy_eV_per_atom": -2.517, "structure_is_from": "the Materials Project"}], "energy_above_that_mixture_meV_per_atom": 44}, "structure": {"cell": {"a": 11.048, "b": 3.883, "c": 7.513, "beta": 102.24}, "sites": [["Cs", "4i", 0.3995, 0, 0.6647], ["V", "4i", 0.1482, 0, 0.9143], ["O", "2a", 0, 0, 0], ["O", "4i", 0.1233, 0, 0.6879], ["O", "4i", 0.3211, 0, 0.0274]], "relaxed_in": "r²SCAN+U (U = 1 eV on V)", "before_relaxation": {"source": "a calculated one from the Open Quantum Materials Database", "space_group": "C2/m", "cell": {"a": 11.207, "b": 3.887, "c": 7.391, "beta": 102.62}, "sites": [["Cs", "4i", 0.3976, 0, 0.6606], ["V", "4i", 0.1481, 0, 0.9129], ["O", "2a", 0, 0, 0], ["O", "4i", 0.1235, 0, 0.6773], ["O", "4i", 0.3228, 0, 0.0249]]}}, "notes_on_the_results": {"notes": ["Through its 5 O, V shares edges with 2 V, and corners with 3 V (V–O–V 151 to 180°). That count leaves out Cs.", "Occupations of the d shells' natural orbitals, out of 1 for each spin, with U = 1 eV on V: V, majority 0.97, 0.35, 0.31, 0.27, 0.26 and minority 0.30, 0.26, 0.25, 0.21, 0.12.", "The electrons with a U may settle in several states, and this is the lowest that a search found in this cell."]}, "run_times": {"relaxation_and_ground_state": ["The learned potential PET-OMat, first guess at the structure, which DFT may not use (9 atoms): 13 s on 4 vCPUs (AMD EPYC).", "r²SCAN+U single point, 10 runs: from 11 s (9 atoms, 100 k-points, light settings) to 22 s (9 atoms, 120 k-points, spin-polarised, light settings) on 4 vCPUs (Intel Xeon), summing to 2.6 min.", "r²SCAN+U single point, 13 runs (spin-polarised): from 5 s (18 atoms, 49 k-points, light settings) to 26 s (18 atoms, 120 k-points) on 16 vCPUs, summing to 2.5 min.", "r²SCAN+U search for the lowest filling of the orbitals, 2 runs (spin-polarised, light settings): 22 s (18 atoms, 8 k-points) and 24 s (9 atoms, 16 k-points) on 4 vCPUs (Intel Xeon).", "r²SCAN+U relaxation, 2 runs (spin-polarised): 19 s (9 atoms, 120 k-points, 7 steps) and 19 s (18 atoms, 30 k-points, 6 steps) on 16 vCPUs.", "r²SCAN+U single point with band energies, 3 runs (18 atoms, 120 k-points, spin-polarised): from 15 s (bands at 27 k-points) to 28 s (bands at 89 k-points) on 16 vCPUs (Intel Xeon), summing to 62 s.", "Together these used 82 vCPU-minutes."]}}